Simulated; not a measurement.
{"formula": "Sr4Mn3O10", "space_group": "Cmce", "property": "phonon spectrum", "method": {"name": "harmonic phonons by finite displacements in r²SCAN+U", "program": "The DFT code for the forces and phonopy 4.13 for the interpolation, with our own scripts for the force constants and sums", "known_error": "In our tests of r²SCAN on magnetic insulators, mostly with a U, the highest optical frequency at Γ, without any longitudinal shift, was typically 1% from the measured one and at worst 35% (17 crystals), and the entropy, which lacks the spins' part, up to 22% too low (4)."}, "notes": ["The force constants are from frozen waves at 6 distinct wavevectors, on a superlattice that is at least 10 Å across.", "The LO–TO splitting is from Born charges and ε∞ found by perturbation theory with PBEsol+U, on the crystal as relaxed in PBEsol+U, with a U of 3.9 eV on Mn, so the longitudinal modes and the highest frequency are less sure than the rest.", "The sums over the modes are given whether or not the crystal survives to each temperature, and leave out anharmonicity, thermal expansion and the spins' part.", "An instability between the calculated wavevectors could be missed, as could a weak one to a uniform strain.", "The Debye temperature is that of a Debye spectrum with the same mean frequency, and can lie far from the usual one, which rests on the sound waves.", "The dispersion's lines are in the reciprocal axes of the conventional cell, and run from Γ up to the wave that doubles the primitive cell. A point with * is interpolated, which is least sure for the lowest branches, and can make a real mode imaginary. At ζ = 0 the longitudinal modes have their shift for that direction. Only the lowest and the highest modes are listed, and … stands for the rest.", "Wavevectors q are in the reciprocal axes of the conventional cell. After ≡ comes the shortest equivalent one.", "The remaining notes are on the crystal's structure and ground state.", "In our tests on oxides, the gap in r²SCAN with a U missed measured ones by 0.5 eV on average, and was about as often too wide as too narrow.", "r²SCAN+U can choose the wrong magnetic order, or give one to a crystal that really has none."], "caution": "The crystal's structure or ground state is in some doubt; see the notes after the results.", "structure": {"cell": {"a": 5.477, "b": 12.416, "c": 12.588}, "sites": [["Sr", "8f", 0, 0.0319, 0.358], ["Sr", "8f", 0, 0.2389, 0.1144], ["Mn", "4a", 0, 0, 0], ["Mn", "8f", 0, 0.1297, 0.8477], ["O", "8e", 0.25, 0.3825, 0.25], ["O", "8f", 0, 0.0364, 0.1461], ["O", "8f", 0, 0.2258, 0.3457], ["O", "16g", 0.2285, 0.1087, 0.9634]], "relaxed_in": "r²SCAN+U (U = 1.7 eV on Mn)", "starting_structure": "a measured one from the Crystallography Open Database"}, "values": {"has_imaginary_modes": false, "highest_frequency_cm-1": 840, "optical_frequencies_at_gamma_cm-1": [51, 68, 73, 77, 85, 86, 92, 94, 106, 110, 112, 115, 116, 116, 117, 122, 128, 129, 134, 139, 145, 156, 158, 160, 162, 163, 164, 165, 178, 181, 185, 194, 196, 199, 207, 217, 224, 230, 244, 251, 253, 256, 270, 280, 281, 283, 299, 306, 310, 319, 323, 342, 358, 359, 372, 373, 375, 378, 389, 389, 401, 414, 415, 426, 426, 428, 431, 432, 438, 439, 442, 448, 453, 468, 480, 481, 506, 522, 523, 542, 543, 548, 560, 572, 577, 582, 620, 620, 635, 638, 640, 655, 670, 680, 680, 680, 692, 804, 838], "frequencies_at_zone_boundary_cm-1": {"q = (0, 0, 1/2)": [39, 39, 47, 47, 69, 69, 78, 78, 89, 89, 89, 89, 110, 110, 114, 114, 125, 125, 126, 126, 132, 132, 148, 148, 154, 154, 156, 156, 170, 170, 174, 174, 186, 186, 197, 197, 203, 203, 216, 216, 247, 247, 248, 248, 271, 271, 280, 280, 281, 281, 312, 312, 313, 313, 360, 360, 369, 369, 374, 374, 396, 396, 399, 399, 418, 418, 423, 423, 435, 435, 435, 435, 441, 441, 460, 460, 475, 475, 505, 505, 522, 522, 544, 544, 567, 567, 580, 580, 619, 619, 630, 630, 639, 639, 671, 671, 680, 680, 687, 687, 840, 840], "q = (1, 0, 0) ≡ (0, 1, 0)": [54, 62, 64, 71, 74, 79, 79, 99, 102, 104, 104, 108, 111, 112, 118, 119, 123, 130, 132, 136, 139, 140, 143, 146, 148, 150, 155, 160, 161, 161, 162, 164, 165, 172, 173, 184, 199, 209, 219, 232, 242, 243, 248, 256, 257, 276, 284, 291, 296, 303, 304, 309, 313, 325, 345, 357, 362, 369, 379, 379, 380, 386, 388, 403, 412, 413, 420, 427, 429, 430, 436, 438, 438, 440, 443, 448, 456, 470, 473, 515, 536, 542, 543, 548, 554, 560, 568, 575, 580, 589, 630, 646, 652, 660, 668, 670, 680, 680, 723, 747, 811, 823], "q = (1, 0, 1/2) ≡ (0, 1, 1/2)": [65, 65, 73, 73, 74, 74, 85, 85, 99, 99, 101, 101, 115, 115, 119, 119, 128, 128, 132, 132, 140, 140, 141, 141, 148, 148, 150, 150, 164, 164, 165, 165, 171, 171, 192, 192, 199, 199, 216, 216, 248, 248, 253, 253, 269, 269, 281, 281, 294, 294, 310, 310, 313, 313, 360, 360, 370, 370, 379, 379, 385, 385, 398, 398, 416, 416, 418, 418, 431, 431, 435, 435, 442, 442, 447, 447, 469, 469, 481, 481, 538, 538, 541, 541, 563, 563, 574, 574, 582, 582, 640, 640, 649, 649, 674, 674, 680, 680, 732, 732, 819, 819], "q = (1/2, 1/2, 0)": [69, 69, 79, 79, 88, 88, 99, 99, 106, 106, 114, 114, 119, 119, 122, 122, 127, 127, 128, 128, 138, 138, 152, 152, 158, 158, 165, 165, 174, 174, 188, 188, 191, 191, 214, 214, 216, 216, 232, 232, 234, 234, 252, 252, 270, 270, 293, 293, 301, 301, 308, 308, 323, 323, 334, 334, 368, 368, 372, 372, 383, 383, 406, 406, 419, 419, 428, 428, 432, 432, 440, 440, 452, 452, 456, 456, 463, 463, 470, 470, 514, 514, 543, 543, 559, 559, 581, 581, 590, 590, 616, 616, 637, 637, 664, 664, 680, 680, 772, 772, 789, 789], "q = (1/2, 1/2, 1/2)": [71, 71, 78, 78, 93, 93, 99, 99, 105, 105, 114, 114, 118, 118, 121, 121, 125, 125, 131, 131, 136, 136, 153, 153, 163, 163, 164, 164, 172, 172, 185, 185, 186, 186, 216, 216, 218, 218, 228, 228, 238, 238, 257, 257, 269, 269, 286, 286, 303, 303, 312, 312, 321, 321, 330, 330, 363, 363, 372, 372, 399, 399, 406, 406, 418, 418, 421, 421, 435, 435, 441, 441, 443, 443, 461, 461, 462, 462, 471, 471, 513, 513, 544, 544, 559, 559, 584, 584, 587, 587, 616, 616, 636, 636, 665, 665, 679, 679, 775, 775, 787, 787]}, "dispersion_cm-1": {"(ζ, 0, 0)": {"ζ = 0": [0, 0, 0, 50, 68, 73, 77, 85, 86, 92, 94, 110, 110, 112, 115, 116, 116, "…", 680, 692, 765, 804, 838], "ζ = 1/2*": [68, 72, 75, 82, 83, 85, 97, 100, 104, 105, 106, 117, 118, 118, 120, "…", 682, 772, 773, 787, 791], "ζ = 1": [54, 62, 64, 71, 74, 79, 79, 99, 102, 104, 105, 108, 111, 112, 118, "…", 680, 723, 747, 811, 823]}, "(0, ζ, 0)": {"ζ = 0": [0, 0, 0, 50, 68, 73, 80, 85, 86, 92, 94, 106, 110, 112, 115, 116, 116, "…", 680, 692, 747, 804, 838], "ζ = 1/2*": [38, 44, 61, 67, 69, 77, 78, 90, 90, 100, 102, 104, 111, 112, 115, "…", 680, 712, 747, 807, 831], "ζ = 1": [54, 62, 64, 71, 74, 79, 79, 99, 102, 104, 105, 108, 111, 112, 118, "…", 680, 723, 747, 811, 823]}, "(0, 0, ζ)": {"ζ = 0": [0, 0, 0, 50, 73, 77, 79, 85, 89, 92, 94, 106, 110, 112, 115, 116, 117, "…", 680, 680, 692, 837, 838], "ζ = 1/4*": [21, 24, 37, 48, 69, 76, 76, 82, 85, 90, 98, 103, 105, 110, 111, "…", 680, 683, 690, 838, 839], "ζ = 1/2": [38, 38, 47, 47, 69, 69, 78, 78, 89, 89, 89, 89, 110, 110, 114, 114, 125, 125, 126, 126, 132, 132, 148, 148, 154, 154, 156, 156, 170, 170, "…", 639, 639, 671, 671, 680, 680, 687, 687, 840, 840]}}, "density_of_states": {"bin_width_cm-1": 50, "percent_of_modes": [0, 8, 15, 11, 7, 7, 6, 7, 12, 5, 4, 5, 5, 4, 1, 2, 1]}, "mean_frequency_cm-1": 336, "mean_frequency_by_element_cm-1": {"Sr": 130, "Mn": 349, "O": 415}, "debye_temperature_of_the_mean_frequency_K": 645, "widest_gap_cm-1": 0, "zero_point_energy_meV_per_atom": 62.5, "vibrational_free_energy_meV_per_atom": {"50 K": 62, "100 K": 60, "200 K": 50, "298 K": 32, "600 K": -60, "1000 K": -238}, "vibrational_entropy_J_per_K_mol_atoms": {"50 K": 1.5, "100 K": 5.7, "200 K": 14.1, "298 K": 21.2, "600 K": 36.4, "1000 K": 48.6}, "isochoric_heat_capacity_J_per_K_mol_atoms": {"50 K": 3.5, "100 K": 8.7, "200 K": 15.8, "298 K": 19.5, "600 K": 23.3, "1000 K": 24.3}, "isochoric_specific_heat_at_298_K_J_per_g_K": 0.492, "mean_on_site_force_constant_N_per_m": {"Sr": 103, "Mn": 483, "O": 194}, "rms_displacement_along_one_axis_at_298_K_Å": {"Sr": 0.087, "Mn": 0.061, "O": 0.091}, "rms_displacement_along_one_axis_at_0_K_Å": {"Sr": 0.041, "Mn": 0.035, "O": 0.059}, "rms_displacement_by_axis_at_298_K_Å": {"Sr": {"a": 0.082, "b": 0.071, "c": 0.104}, "Mn": {"a": 0.06, "b": 0.063, "c": 0.059}, "O": {"a": 0.092, "b": 0.086, "c": 0.094}}}, "ground_state": {"method": "r²SCAN+U", "program": "dft", "energy_above_hull_meV_per_atom": 4, "magnetic_order": "antiferromagnetic"}, "notes_on_the_results": {"notes": ["The optical frequencies at Γ are without the shift of the longitudinal modes, which takes none above the highest.", "The zone's boundary is listed only where a wave doubles the cell. The softest mode there has 49% of its kinetic energy on Sr, 28% on O and 23% on Mn, and moves the atoms mostly along a. O moves furthest.", "The spectrum has no gap wider than 6 cm⁻¹.", "The forces are those of its calculated antiferromagnetic order at 0 K.", "The remaining notes are on the crystal's structure and ground state.", "In rougher runs, whose k-points may differ, another magnetic order lies only 2.2 meV per Mn above the one that is given, and has a gap in r²SCAN+U that is about 0.5 eV narrower."]}, "run_times": {"this_property": ["r²SCAN+U single point, 137 runs (spin-polarised): from 49 s (34 atoms, 64 k-points) to 7.5 min (68 atoms, 32 k-points) on 16 vCPUs (AMD EPYC), summing to 5.2 h.", "PBEsol+U single point (34 atoms, 24 k-points, spin-polarised): 33 s on 4 vCPUs (AMD EPYC).", "PBEsol+U single point (34 atoms, 120 k-points, spin-polarised): 33 s on 16 vCPUs (AMD EPYC).", "PBEsol+U relaxation (34 atoms, 24 k-points, spin-polarised, 6 steps): 21 s on 16 vCPUs (AMD EPYC).", "PBEsol+U single point with band energies, 2 runs (34 atoms, 120 k-points, spin-polarised): 41 s (bands at 32 k-points) and 45 s (bands at 64 k-points) on 16 vCPUs (AMD EPYC).", "PBEsol+U DFPT permittivity and Born charges with their ground state (34 atoms, 48 k-points, 192-point k-mesh for the field's response in a reduced basis, spin-polarised): 9.8 min on 32 vCPUs (AMD EPYC).", "phonopy, phonon spectrum and thermal properties from given force constants (34 atoms): 10 s on 4 vCPUs (AMD EPYC).", "phonopy, phonon density of states from given force constants (34 atoms): 5 s on 4 vCPUs (AMD EPYC).", "phonopy, phonon dispersion from given force constants (34 atoms): 3 s on 4 vCPUs (AMD EPYC).", "Together these used 88 vCPU-hours."]}}